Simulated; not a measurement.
{"formula": "Ru2B3", "space_group": "P6_3/mmc", "property": "dilute substitutional solute", "of": {"solute": "Sb"}, "method": {"name": "r²SCAN supercell, relaxed in a fixed cell and corrected for its strain", "program": "dft", "known_error": "In pure non-magnetic metals, plain r²SCAN missed 22 measured heats of solution by 0.13 eV on average and up to 0.5, 32 changes of volume by 0.6 Å³ and up to 3.8, with transition metals' the worst, and 18 bindings with a vacancy by 0.07 eV and up to 0.2, and all three heats at saturation were 0.3 to 0.7 eV too high; no compound was checked."}, "notes": ["One atom of Sb took the place of one of B or Ru in a supercell of 90 atoms that repeats every 8.7 Å, and the atoms were relaxed in the fixed cell. Each of three unlike sites was calculated.", "No site between the atoms was calculated. Each relaxation kept its starting symmetry, so a lower form with less would have been missed. Zero-point motion and the entropy of vibrations are left out.", "An element's sites are numbered in the order in which the structure lists them."], "caution": "Some of these results are doubtful; see the notes after them.", "structure": {"cell": {"a": 2.91, "c": 12.758}, "sites": [["Ru", "4f", "1/3", "2/3", 0.6399], ["B", "2c", "1/3", "2/3", 0.25], ["B", "4f", "1/3", "2/3", 0.0309]], "relaxed_in": "r²SCAN", "starting_structure": "a measured one from the Crystallography Open Database"}, "values": {"replaces": "B", "site": ["B", "2c", "1/3", "2/3", 0.25], "heat_of_solution_from_its_element_eV": 5.39, "chemical_potential_of_the_replaced_atom_for_that_heat_from_its_element_eV": -0.36, "heat_of_solution_at_saturation_eV": 5.64, "change_of_volume_Å3_per_solute_atom": 18.9}, "ground_state": {"method": "r²SCAN", "program": "dft", "energy_above_hull_meV_per_atom": 0, "magnetic_order": "none"}, "notes_on_the_results": {"notes": ["Its heat of solution on B1 is 5.39 eV, counted from rhombohedral Sb (space group R-3m). That is for the growth of the host that favours the solute most, with a chemical potential, counted from the element at 0 K, of −0.36 eV for B, in equilibrium with solid RuB (structure by analogy). It would be 6.41 eV on Ru and 6.95 eV on B2, in the growth that favours each. So those differences aren't site preferences. In a growth in which the host is poorest in B, the Sb prefers the site of B1 to that of Ru by 1.43 eV. In a growth in which the host is poorest in Ru, the Sb prefers the site of B1 to that of Ru by 0.75 eV. At saturation the heat on B1 is 5.64 eV, with chemical potentials, counted from the elements at 0 K, of −0.25 eV for Sb and −0.36 eV for B, in equilibrium with solid RuB (structure by analogy) and solid RuSb₂ from the Materials Project. That heat depends on how stable solid RuB really is, for which only a predicted structure was used. The higher that is, the less dissolves.", "Relaxing moves the nearest atoms: 6 Ru by 0.21 Å outwards on average. By the cell's stress and the host's bulk modulus, each atom of Sb would swell the crystal by 18.9 Å³, or 202% of a mean atom's volume. For the fixed cell's strain, 0.28 eV has been taken off its energy there. For so large a misfit, larger cells changed the heats by up to 0.2 eV in our tests. No moment was put on the solute."]}, "run_times": {"this_property": ["Choice of a supercell: 2 s on 16 vCPUs (AMD EPYC).", "r²SCAN single point, 3 runs (10 atoms, 2,205 k-points): 12 to 17 s each on 4 vCPUs (AMD EPYC), summing to 42 s.", "r²SCAN single point, 6 runs (90 atoms): from 85 s (3×3×3 k-mesh, spin-polarised) to 2.8 min (245 k-points) on 16 vCPUs (AMD EPYC), summing to 12 min.", "r²SCAN relaxation in a fixed cell, 6 runs (90 atoms, 3×3×3 k-mesh): from 49 s (5 steps) to 72 s (6 steps) on 16 vCPUs (AMD EPYC), summing to 5.9 min.", "Together these used 4.9 vCPU-hours.", "Its runs, timed or not, include those on the perfect crystal, but not any shared ones behind its elements' energies and its competing phases."]}}